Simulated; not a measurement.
{"formula": "Mg7Si8O22F2", "space_group": "Pnnm", "property": "electric field gradients and quadrupole couplings", "method": {"name": "r²SCAN", "program": "dft", "known_error": "In our tests on 74 crystals, 83 quadrupole couplings of various elements lay typically 10% from the measured ones, and within 25% four times in five, though small ones can be far off."}, "notes": ["The gradients are for atoms at rest. Vzz is the tensor's principal value of largest size. A coupling is the size of eQVzz/h, for the isotope's tabulated quadrupole moment Q (Stone, IAEA, INDC(NDS)-0833, 2021). A site's number counts its element's sites in the structure's order.", "The remaining notes are on the crystal's structure and ground state.", "The gap in r²SCAN is typically 20 to 30% too narrow, by our tests."], "caution": "Some of these results are doubtful; see the notes after them.", "values": {"sites": {"Mg1": {"Vzz_1e21_V_per_m2": 1.36, "asymmetry": 0.18, "Vzz_axis": "at 30° to its shortest bond (to F)", "isotope": "25Mg", "quadrupole_coupling_size_MHz": 6.55, "highest_NQR_line_MHz": 1.95}, "Mg2": {"Vzz_1e21_V_per_m2": 0.37, "asymmetry": 0.57, "Vzz_axis": "at 76° to its shortest bond (to O)", "isotope": "25Mg", "quadrupole_coupling_size_MHz": 1.77, "highest_NQR_line_MHz": 0.504}, "Mg3": {"Vzz_1e21_V_per_m2": -2.74, "asymmetry": 0.21, "Vzz_axis": "towards a neighbouring O", "isotope": "25Mg", "quadrupole_coupling_size_MHz": 13.2, "highest_NQR_line_MHz": 3.92}, "Mg4": {"Vzz_1e21_V_per_m2": 1.0, "asymmetry": 0.99, "isotope": "25Mg", "quadrupole_coupling_size_MHz": 4.79, "highest_NQR_line_MHz": 1.27}, "Si1": {"Vzz_1e21_V_per_m2": -3.53, "asymmetry": 0.62}, "Si2": {"Vzz_1e21_V_per_m2": 0.6, "asymmetry": 0.29}, "O1": {"Vzz_1e21_V_per_m2": 8.75, "asymmetry": 0.19, "isotope": "17O", "quadrupole_coupling_size_MHz": 5.42, "highest_NQR_line_MHz": 1.61}, "O2": {"Vzz_1e21_V_per_m2": 7.91, "asymmetry": 0.55, "isotope": "17O", "quadrupole_coupling_size_MHz": 4.9, "highest_NQR_line_MHz": 1.4}, "O3": {"Vzz_1e21_V_per_m2": 8.93, "asymmetry": 0.03, "isotope": "17O", "quadrupole_coupling_size_MHz": 5.52, "highest_NQR_line_MHz": 1.66}, "O4": {"Vzz_1e21_V_per_m2": 4.63, "asymmetry": 0.2, "isotope": "17O", "quadrupole_coupling_size_MHz": 2.86, "highest_NQR_line_MHz": 0.852}, "O5": {"Vzz_1e21_V_per_m2": 4.93, "asymmetry": 0.41, "isotope": "17O", "quadrupole_coupling_size_MHz": 3.05, "highest_NQR_line_MHz": 0.888}, "O6": {"Vzz_1e21_V_per_m2": 4.79, "asymmetry": 0.38, "isotope": "17O", "quadrupole_coupling_size_MHz": 2.97, "highest_NQR_line_MHz": 0.865}, "F": {"Vzz_1e21_V_per_m2": -2.73, "asymmetry": 0.23}}}, "structure": {"cell": {"a": 5.303, "b": 9.352, "c": 17.848}, "sites": [["Mg", "2a", 0, 0, 0], ["Mg", "4e", 0, 0, 0.1773], ["Mg", "4f", 0, 0.5, 0.2408], ["Mg", "4f", 0, 0.5, 0.4117], ["Si", "8h", 0.1723, 0.2062, 0.3287], ["Si", "8h", 0.1754, 0.2862, 0.0845], ["O", "4g", 0.1453, 0.3453, 0], ["O", "8h", 0.0556, 0.65, 0.1352], ["O", "8h", 0.0639, 0.8448, 0.3803], ["O", "8h", 0.1672, 0.1131, 0.0853], ["O", "8h", 0.1702, 0.3802, 0.3259], ["O", "8h", 0.1824, 0.1218, 0.2511], ["F", "4g", 0.3357, 0.8963, 0]], "relaxed_in": "r²SCAN", "starting_structure": "a calculated one from the Alexandria database"}, "ground_state": {"method": "r²SCAN", "program": "dft", "energy_above_hull_meV_per_atom": 0, "magnetic_order": "none"}, "notes_on_the_results": {"notes": ["Where the asymmetry is near 1, Vzz's sign and axis say little."]}, "run_times": {"this_property": ["r²SCAN single point with electric field gradients (78 atoms, 60 k-points): 46 s on 16 vCPUs (Intel Xeon)."]}}